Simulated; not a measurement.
{"formula": "Sc3Ir2In3", "space_group": "P-62m", "property": "optical response and colour of a metal", "method": {"name": "r²SCAN", "program": "dft", "known_error": "In our tests on 21 metals, its reflectance near 633 nm missed the measured one by 4 percentage points in the median, but by 19 to 28 in copper, TiN and AuAl₂, and in an earlier test by 38 in VN."}, "notes": ["The spectrum is that of independent particles, without local fields or spin–orbit coupling. The free electrons' damping isn't calculated, but taken as 0.1 eV. The transitions between bands are smeared by 0.1 eV, and their lifetimes, which would smooth peaks and dips, are left out.", "A reflectance is a flat surface's at normal incidence, and the colour is that of its mirror reflection in daylight. They and ε are means over polarisations. The film is free-standing and has that mean ε, and the sunlight is AM1.5G. The sphere is far smaller than the wavelength, and a value for a range is a mean over photon energy.", "The lowest plasmon is taken as the first energy at which ε₁ rises through zero with an ε₂ under 2, or under 5 if that zero is sharp. The strongest peak of energy loss can lie far higher. Over 8 eV ε₁ often grazes zero, so the plasmon can be many eV wide, and another zero could have counted. Its energy hasn't been tested against measurement."], "values": {"unscreened_plasma_energy_of_free_electrons_eV": 4.64, "least_unscreened_plasma_energy_over_polarisations_eV": 4.0, "polarisation_of_plasmon_and_onset": "along c", "lowest_plasmon_eV": 13.11, "interband_onset_eV": null, "reflectance_percent": {"450 nm": 48, "550 nm": 57, "633 nm": 57, "650 nm": 56}, "permittivity_at_633_nm": {"ε1": -2.7, "ε2": 20}, "interband_ε2": {"0.5 eV": 68, "0.75 eV": 62, "1 eV": 44, "1.25 eV": 29, "1.5 eV": 20, "2 eV": 20, "3 eV": 13, "5 eV": 8.6}, "plasmonic_quality_−ε1/ε2_at_633_nm": 0.13, "colour_CIELAB": {"L*": 80, "a*": -1, "b*": 7, "C*": 7}, "sunlight_absorbed_by_an_opaque_piece_percent": 37, "daylight_through_a_10_nm_film_percent": 25, "width_of_hyperbolic_range_eV": 0.0, "absorption_of_a_small_sphere_in_water_um2_per_um3": {"400 to 700 nm": 17, "700 to 1350 nm": 5.2}, "mean_interband_ε2_from_800_to_2500_nm": 44}, "structure": {"cell": {"a": 7.499, "c": 3.241}, "sites": [["Sc", "3f", 0.4216, 0, 0], ["Ir", "2d", "1/3", "2/3", 0.5], ["In", "3g", 0.7655, 0, 0.5]], "relaxed_in": "r²SCAN", "starting_structure": "a calculated one from the Alexandria database"}, "ground_state": {"method": "r²SCAN", "program": "dft", "energy_above_hull_meV_per_atom": 12, "magnetic_order": "none"}, "notes_on_the_results": {"notes": ["The free electrons' plasma energy is 4.64 eV (4.0 across c and 5.7 along c). The plasmon is given for light polarised along c, where the crystal conducts best. That polarisation's ε₁ first rises through zero at 2.92 eV, but with an ε₂ of 9.4 that is too damped to count as a plasmon. The lowest zero that is sharp, or has little loss, is the plasmon at 13.11 eV.", "For light polarised along c, the ε₂ of the transitions between bands is already over 1 at 0.3 eV, the lowest energy that is looked at, so no onset is given. A clear window, in which it stays under 1 just above the plasmon, is looked for only where the plasmon lies under 5 eV.", "At 633 nm, depending on the polarisation, it reflects 57% across c and 55% along c, a contrast of 2 points.", "The absorption of a small sphere of it in water has no strong, clear peak between 0.5 and 5 eV, but rises to 60 μm² per μm³ by 5 eV. The sphere's plasmon needs ε₁ near −3.5 and a small ε₂.", "From 2.93 eV to 3.44 eV, ε₁ is negative for one polarisation and positive for another, and that is the widest of several such stretches. But to count as hyperbolic it has to be larger in size than ε₂ in both, and no such range is 0.05 eV wide. Within that stretch it comes nearest at 3.21 eV, where ε is −1.7 + 14i across c and 1.6 + 13i along c."]}, "run_times": {"this_property": ["r²SCAN single point with independent-particle optics (8 atoms, 468 k-points, 71 empty bands): 53 min on 4 vCPUs (AMD EPYC)."]}}